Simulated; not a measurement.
{"formula": "Mn5Pd6Ga", "space_group": "Immm", "property": "plasma frequency and Fermi velocity", "method": {"name": "r²SCAN", "program": "The DFT code and BoltzTraP2 26.3.1", "known_error": "In our tests on 28 metals, its plasma frequencies missed the measured ones by 13% in the median and were mostly too high, most of all in the magnets Fe and FeSn, at 1.7 and 2.6 times the measured."}, "notes": ["BoltzTraP2 interpolated the bands from 728 irreducible k-points. The sums over the Fermi surface are at 300 K, without spin–orbit coupling. The plasma frequency is Drude's, unscreened. All electrons are taken to have one mean free path λ, which isn't calculated. Correlations that make electrons heavier are left out.", "These are the figures of the magnetic order that is given, and can change much with that order.", "The remaining notes are on the crystal's structure and ground state.", "r²SCAN can give a metal moments that are too large, or that the real one lacks, and can choose the wrong order.", "r²SCAN's large moments on Mn made several metals' volumes over 5% too large in our tests."], "caution": "The crystal's structure or ground state is in some doubt; see the notes after the results.", "structure": {"cell": {"a": 4.051, "b": 7.158, "c": 12.166}, "sites": [["Mn", "2a", 0, 0, 0], ["Mn", "4i", 0, 0, 0.3256], ["Mn", "4j", 0.5, 0, 0.1624], ["Pd", "4h", 0, 0.2385, 0.5], ["Pd", "8l", 0, 0.2553, 0.1657], ["Ga", "2d", 0.5, 0, 0.5]], "relaxed_in": "r²SCAN", "starting_structure": "a calculated one from the Alexandria database"}, "values": {"plasma_frequency_eV": 2.47, "rms_fermi_velocity_1e5_m_per_s": 3.02, "resistivity_times_mean_free_path_1e-16_ohm_m2": 27.0, "lowest_plasma_frequency_eV": 1.82, "highest_plasma_frequency_eV": 2.95, "resistivity_times_mean_free_path_along_best_axis_1e-16_ohm_m2": 19.9, "resistivity_times_mean_free_path_along_worst_axis_1e-16_ohm_m2": 47.9}, "ground_state": {"method": "r²SCAN", "program": "dft", "energy_above_hull_meV_per_atom": 19, "magnetic_order": "antiferromagnetic"}, "notes_on_the_results": {"notes": ["The plasma frequency is 2.95 eV along b, 2.52 along a and 1.82 along c, with a root mean square of 2.47. On their own k-mesh, these sums have 0.38 states per eV and atom at the Fermi level.", "The resistivity times λ is 19.9 × 10⁻¹⁶ Ω m² along b, 25.0 along a and 47.9 along c, with a harmonic mean of 27.0.", "The remaining notes are on the crystal's structure and ground state.", "The crystal's relaxation moved far from the starting structure."]}, "run_times": {"this_property": ["r²SCAN single point with band energies, 14 runs (24 atoms, 240 k-points, spin-polarised): from 37 s (bands at 48 k-points) to 3.0 min (bands at 160 k-points) on 16 vCPUs, summing to 27 min.", "BoltzTraP2, band interpolation and Boltzmann transport, 4 runs (24 atoms): from 3 s (22 bands, 48 irreducible k-points) to 8 s (24 bands, 728 irreducible k-points) on 4 vCPUs (AMD EPYC), summing to 19 s.", "Together these used 7.1 vCPU-hours."]}}